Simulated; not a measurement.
{"material": "amorphous Hf₄₆Zr₃₆Al₁₈ oxynitride with 13% N", "nominal_atomic_percent": {"Al": 6.44, "Hf": 16.47, "N": 8.35, "O": 55.86, "Zr": 12.89}, "how_its_cells_were_made": "The learned potential PET-MAD-S 1.6 cooled 6 melts of about 101 atoms (starting temperature 4300 to 4400 K) at 95 to 290 K/ps, with its pressure corrected to DFT's, to 45% of their starting temperature, and then to 300 K in a few ps. VASP, in r²SCAN+rVV10 without spin, then relaxed each glass's atoms and volume at 0 K. Springs kept the hot anions from pairing. So fast a quench leaves more disorder than a real glass has, and the composition may really crystallise or unmix.", "cell": "Number 2 of 6. One cell's values scatter about the glass's.", "atoms_in_the_cell": {"Al": 7, "Hf": 17, "N": 9, "O": 57, "Zr": 13}, "structure": {"method": "A learned potential's quench, last relaxed in r²SCAN+rVV10 by our DFT code.", "cubic_cell_side_angstrom": 10.842, "positions_angstrom": {"Al": [[5.49, 5.91, 3.56], [8.59, 6.73, 5.13], [6.73, 0.56, 1.07], [0.71, 1.12, 0.34], [10.46, 4.25, 3.83], [5.04, 10.53, 8.59], [4.99, 3.05, 4.65]], "Hf": [[3.81, 10.19, 0.26], [2.21, 3.6, 1.35], [0.19, 2.42, 8.63], [0.07, 7.75, 3.33], [8.77, 2.8, 0.88], [0.52, 5.6, 6.97], [1.15, 10.77, 3.03], [8.95, 0.69, 3.08], [5.51, 4.77, 0.04], [1.62, 8.55, 5.99], [3.42, 7.99, 2.63], [9.97, 10.51, 6.0], [7.06, 9.11, 3.87], [6.3, 0.6, 5.91], [3.28, 2.68, 9.42], [8.7, 4.83, 9.03], [8.18, 5.97, 2.31]], "N": [[10.16, 1.39, 1.53], [10.43, 9.57, 2.42], [1.19, 10.45, 6.93], [10.15, 3.98, 7.54], [7.48, 4.42, 7.49], [7.61, 10.11, 2.09], [8.05, 10.76, 4.93], [2.04, 2.38, 7.85], [1.44, 2.66, 10.45]], "O": [[2.3, 5.61, 7.98], [10.61, 0.53, 9.55], [10.55, 8.58, 10.18], [1.95, 5.21, 0.29], [1.21, 4.29, 2.98], [8.17, 9.29, 9.98], [5.06, 4.81, 4.91], [3.61, 3.09, 5.81], [4.06, 3.48, 0.52], [9.95, 6.96, 1.48], [9.91, 5.96, 4.07], [7.78, 6.8, 9.14], [5.39, 7.73, 3.67], [10.37, 6.05, 9.32], [1.75, 10.52, 0.05], [7.45, 4.36, 10.71], [1.87, 8.88, 3.96], [0.73, 7.88, 7.72], [5.05, 6.25, 7.22], [7.4, 7.93, 5.7], [2.56, 0.67, 4.43], [9.22, 9.62, 7.66], [6.41, 2.69, 5.9], [3.44, 8.17, 6.71], [7.43, 7.44, 0.98], [3.15, 10.1, 2.28], [4.97, 6.48, 9.97], [3.7, 3.23, 3.22], [5.53, 9.74, 5.17], [10.69, 0.68, 4.37], [8.58, 7.84, 3.41], [9.55, 3.14, 9.91], [9.3, 3.09, 4.49], [1.96, 1.52, 1.92], [9.36, 1.39, 7.32], [4.43, 8.34, 0.92], [6.74, 0.38, 7.92], [7.33, 5.76, 4.14], [7.66, 1.26, 10.56], [5.77, 10.05, 10.31], [5.01, 0.73, 1.33], [10.46, 8.72, 5.19], [3.6, 6.04, 3.24], [4.43, 0.41, 7.0], [9.48, 6.56, 6.73], [5.34, 1.37, 4.19], [0.82, 4.22, 5.39], [7.5, 1.89, 2.19], [3.4, 9.53, 9.05], [4.9, 3.89, 8.95], [2.12, 7.75, 9.96], [1.6, 7.41, 1.95], [5.69, 8.74, 8.19], [6.07, 5.34, 1.95], [4.14, 0.98, 9.64], [9.33, 4.32, 2.11], [1.57, 6.56, 5.32]], "Zr": [[9.06, 8.86, 1.06], [3.44, 7.1, 8.55], [8.45, 0.26, 9.0], [3.85, 1.18, 2.9], [5.51, 8.03, 6.37], [1.25, 9.61, 9.07], [0.76, 6.72, 0.12], [6.34, 8.08, 10.24], [2.6, 4.68, 4.55], [8.68, 3.12, 6.37], [9.39, 7.82, 8.52], [5.56, 4.34, 7.1], [2.68, 1.13, 6.42]]}}, "density": {"method": "The volume that VASP's r²SCAN+rVV10 gave after the learned potential's quench.", "known_error": "It was 4% from the measured density (root mean square) in 45 oxide glasses and dense films.", "g_per_cm3": 7.1}, "thermal_conductivity": {"method": "Calculated by the harmonic theory of Allen and Feldman, in r²SCAN+rVV10 without spin, by our plane-wave PAW DFT code. That relaxed the cell's atoms again at its volume, to 0.003 eV/Å, and found its force constants by perturbation theory, at 500 eV and Γ. They were interpolated to 4×4×4 wavevectors, with the long-ranged forces of the Born charges. A mode's diffusivity sums its couplings to the others by the heat flux, and we gave that sum's delta function a Gaussian's standard deviation of 1.2 meV, which is four spacings of the lower half of the modes. The modes have Bose–Einstein statistics, and the structure is frozen at every temperature. Anharmonicity, the long free paths of sound waves, any electrons' heat and a film's interfaces are left out.", "known_error": "It usually reads low, and it failed its check on films. For about 55 bulk oxide glasses at room temperature, it gave a median 0.8 of the measured value, and 0.65 to 1.1 for eight in ten. About a quarter of those were measured as diffusivities, which we multiplied by our own heat capacities. For 19 oxide and nitride films the median was 0.8 too, but that range was 0.5 to 1.6, and it predicted the changes between one laboratory's films no better than assuming none. In–Zn and In–Ga–Zn oxides read 0.45 to 0.75, and no oxide of Hf or Zr could be checked. Other temperatures are nearly unchecked, and the cold values can be much lower still, as Si₃N₄'s was at 100 K.", "at_300_k_w_per_m_k": 0.847, "along_x_y_and_z_at_300_k_w_per_m_k": [0.899, 0.757, 0.885], "by_temperature_w_per_m_k": {"100 K": 0.395, "150 K": 0.56, "200 K": 0.686, "250 K": 0.779, "300 K": 0.847, "400 K": 0.932, "500 K": 0.98, "600 K": 1.01}}, "dielectric_response": {"method": "Perturbation theory in r²SCAN+rVV10 by our DFT code, on a shifted 2×2×2 mesh, with the ions' part from the harmonic modes at Γ. One soft mode can dominate that part in a cell.", "known_error": "These weren't themselves checked against measurements. In 356 oxide cells both constants were a median 2% above those of a method in VASP, whose static constant erred by about 25% against measured oxides. That one was 1.6 to 1.8 times too high for five of nine films with much La or Zr, and only 0.4 to 0.6 of the four highest measured constants, those of Nb₂O₅, SrTa₂O₆, LaLuO₃ and a bismuth borate.", "electronic_dielectric_constant": 4.64, "static_dielectric_constant": 24.9, "mean_born_charges_e": {"Al": 3.08, "Hf": 4.86, "N": -3.11, "O": -2.5, "Zr": 5.08}}, "notes_on_the_results": {"remarks": ["1 of the 6 melts showed Bragg peaks at first, and ended amorphous only when cooled again, faster."]}, "run_times": ["r²SCAN+rVV10 relaxation, perturbation theory with a field and Allen–Feldman sums in our DFT code (103 atoms): 733 s on 16 vCPUs (AMD EPYC)."]}